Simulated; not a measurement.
{"formula": "La2Pd4Zn3Al", "space_group": "P-4m2", "property": "relaxed structure and formation energy", "method": {"name": "r²SCAN", "program": "dft", "known_error": "On alloys and other crystals with few anions or none in our tests, it missed measured formation enthalpies by 0.05 eV per atom and volumes by 1.5% on average. Its competing phases and elements may have used any of our builds. Put on one zero, their energies agreed within 0.13 meV per atom in nine of ten, but about one magnetic run in fifty ended in another state."}, "notes": ["A learned potential took the relaxation's first steps, and DFT finished it. No distortion of lower symmetry was looked for, except any that an order of spins or orbitals brings, so the crystal may be unstable against one.", "The hull is built from a list of measured and predicted phases of these elements, in the same method. Most of those were relaxed by a learned potential and then loosely by DFT, which in a few left the potential's cell as it was.", "In our tests the cohesive energies of 22 transition metals missed by 0.4 eV per atom on average, and a compound carries its elements' errors in proportion.", "The states at the Fermi level are averaged over about 0.1 eV.", "A label such as Pd1 counts that element's sites, in the structure's order.", "Our list of phases has no other structure of this formula, so none was compared."], "structure": {"cell": {"a": 4.301, "c": 10.472}, "sites": [["La", "2g", 0, 0.5, 0.2446], ["Pd", "1a", 0, 0, 0], ["Pd", "1b", 0.5, 0.5, 0], ["Pd", "2g", 0, 0.5, 0.6299], ["Zn", "1c", 0.5, 0.5, 0.5], ["Zn", "2g", 0, 0.5, 0.872], ["Al", "1d", 0, 0, 0.5]], "relaxed_in": "r²SCAN", "before_relaxation": {"source": "a calculated one from the Alexandria database", "space_group": "P-4m2", "cell": {"a": 4.307, "c": 10.648}, "sites": [["La", "2g", 0, 0.5, 0.2437], ["Pd", "1a", 0, 0, 0], ["Pd", "1b", 0.5, 0.5, 0], ["Pd", "2g", 0, 0.5, 0.6306], ["Zn", "1c", 0.5, 0.5, 0.5], ["Zn", "2g", 0, 0.5, 0.8692], ["Al", "1d", 0, 0, 0.5]]}}, "values": {"formation_energy_eV_per_atom": -0.72, "energy_above_hull_meV_per_atom": 37, "cohesive_energy_eV_per_atom": 3.95, "band_gap_eV": 0.0, "states_at_fermi_level_per_eV_per_atom": 0.52, "unenhanced_sommerfeld_coefficient_mJ_per_K2_per_mol_of_atoms": 1.22, "density_g_per_cm3": 7.94, "volume_Å3_per_atom": 19.37, "magnetic_order": "none", "dimensions_of_bonding": 3, "is_polar": false, "nearest_neighbours_Å": {"Pd–Zn": 2.53, "Pd–Al": 2.54, "La–Zn": 3.28}, "neighbours": {"La": "6 Zn (4 at 3.28 and 2 at 3.43 Å), 8 Pd (4 at 3.31 and 4 at 3.34 Å) and 2 Al at 3.43 Å", "Pd1 and Pd2": "4 Zn at 2.53 Å, 4 Pd at 3.04 Å and 4 La at 3.34 Å [distorted cuboctahedron]", "Pd3": "3 Zn (1 at 2.53 and 2 at 2.54 Å), 2 Al at 2.54 Å and 4 La at 3.31 Å", "Zn1": "4 Pd at 2.54 Å, 4 Al at 3.04 Å and 4 La at 3.43 Å [distorted cuboctahedron]", "Zn2": "5 Pd at 2.53 Å and 4 La at 3.28 Å", "Al": "4 Pd at 2.54 Å, 4 Zn at 3.04 Å and 4 La at 3.43 Å [distorted cuboctahedron]"}, "lowest_mixture_of_other_formulas": [{"formula": "La3Pd4Zn4", "space_group": "Immm", "share_of_atoms": 0.567, "formation_energy_eV_per_atom": -0.721, "structure_is_from": "the Materials Project"}, {"formula": "PdAl", "space_group": "P2_13", "share_of_atoms": 0.2, "formation_energy_eV_per_atom": -0.926, "structure_is_from": "the Materials Project"}, {"formula": "LaPd2Zn3", "space_group": "P6/mmm", "share_of_atoms": 0.164, "formation_energy_eV_per_atom": -0.64, "structure_is_by_analogy": true}, {"formula": "La6Pd13Zn4", "space_group": "Im-3m", "share_of_atoms": 0.07, "formation_energy_eV_per_atom": -0.825, "structure_is_from": "the Materials Project"}], "energy_above_that_mixture_meV_per_atom": 37}, "notes_on_the_results": {"notes": ["The formation energy is relative to double hcp La, fcc Pd (ferromagnetic in r²SCAN, unlike the real metal; the moments lower that metal by about 10 meV per Pd atom), hcp Zn and fcc Al.", "No lower state came from starting with parallel or opposed spins."]}, "run_times": {"relaxation_and_ground_state": ["The learned potential PET-MAD, first guess at the structure, which DFT may not use (10 atoms): 13 s on 4 vCPUs (AMD EPYC).", "r²SCAN single point, 8 runs (10 atoms): from 12 s (196 k-points, light settings) to 28 s (192 k-points, spin-polarised, light settings) on 4 vCPUs (AMD EPYC), summing to 2.8 min.", "r²SCAN single point, 4 runs (20 atoms, spin-polarised, light settings): from 18 s (98 k-points) to 30 s (96 k-points) on 16 vCPUs, summing to 94 s.", "r²SCAN relaxation (10 atoms, 196 k-points, 7 steps): 46 s on 4 vCPUs (AMD EPYC).", "r²SCAN relaxation (10 atoms, 432 k-points, 5 steps): 20 s on 16 vCPUs (AMD EPYC).", "r²SCAN single point with band energies (10 atoms, 256 k-points, bands at 115 k-points): 14 s on 16 vCPUs (AMD EPYC).", "Together these used 49 vCPU-minutes."]}}